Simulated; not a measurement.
{"formula": "Pt4B", "space_group": "I4_1/amd", "property": "Bader charges", "method": {"name": "r²SCAN, with Bader's analysis of the density", "program": "our DFT code", "known_error": "In our tests on over 100 crystals, our DFT code's and VASP's mean charges of an element differed by 0.01 e in the median, and by about 0.3 e at most, in perchlorates, where our DFT code's match a calculation with all the electrons."}, "notes": ["A Bader charge is not an oxidation state: in a salt it's usually smaller, and in an alloy it also counts how the atoms share the space.", "Our own script averages the atoms' charges, and gives any maximum of the density on a bond between two like atoms of a non-metal or metalloid to those atoms.", "Electrons between the atoms, as in an electride, count as an atom's unless the density has a maximum there.", "The values leave out spin–orbit coupling."], "structure": {"origin_choice": 2, "cell": {"a": 7.164, "c": 5.54}, "sites": [["Pt", "16h", 0, 0.0171, 0.2477], ["B", "4a", 0, 0.75, 0.125]], "relaxed_in": "r²SCAN", "starting_structure": "a calculated one from the Alexandria database"}, "values": {"mean_charges_e": {"Pt": -0.2, "B": 0.81}, "mean_basin_volumes_Å3": {"Pt": 16.6, "B": 4.8}}, "ground_state": {"method": "r²SCAN", "program": "our DFT code", "energy_above_hull_meV_per_atom": 93, "magnetic_order": "none"}, "notes_on_the_results": {"notes": ["The remaining notes are on the crystal's structure and ground state.", "Another structure of this formula, one from our own calculations in space group Pmma, lies 77 meV per atom below the crystal."]}, "run_times": {"this_property": ["Our DFT code, r²SCAN single point with Bader charges (10 atoms, 9×9×9 k-mesh): 32 s on 4 vCPUs (Intel Xeon)."]}}